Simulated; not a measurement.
{"material": "amorphous SiO₂/largely crystalline HfO₂ with an oxide layer of Ac, at 3.6×10¹⁴ cations/cm²", "family": "thinner and thicker dipole layers between amorphous silica and largely crystalline hafnia", "design": {"dopant": "Ac", "codopant": null, "share": 50, "cations": 4}, "added_cations_1e14_per_cm2": {"Ac": 3.63}, "method": "Learned potentials made this structure. NEP89 quenched the two films, and PET-MAD relaxed them, and then, with every mass set to 25 u, melted the middle of the stack at 5000 K, held it at 3200 K for 4.5 ps, cooled it to 1400 K in 9 ps and then to 100 K, and relaxed it. r²SCAN at 500 eV (PAW, Γ point, dipole correction) then relaxed it for up to 12 steps, towards 0.12 eV/Å. Atoms tagged 0 stayed where the potentials put them, and those tagged 2 moved as one body. The undoped stacks' and crystalline oxides' values were calculated beforehand in the DFT code, with the same PAW files. A threshold shift is the vacuum step of a blank, which is the same stack with a layer of HfO₂, less this stack's. The blank's layer has as many cations as this one. What HSE06 adds to the blank is taken from a blank with eight. No cell was tested for whether bonds still join the silica to the hafnia.", "check_against_measurements": "At this dose the method failed its check. With La, Al and Y, mean shifts from the blank were 0.165 V off, where predicting no shift gives 0.166, though the three came out in the measured order. From the stack with no layer, which wasn't the check's zero, they were 0.05 V off. The measured values were interpolated or scaled from other doses, and the other elements and quantities are unchecked at this one. No measured shift was compared for Ac.", "limits": "There is no silicon channel, gate metal or fixed charge, and the layer was put at the interface by hand. The potentials have no explicit long-range electrostatics. PET-MAD's energies favour large dipoles more than r²SCAN's do, so it probably exaggerates differences between layers. The slab's free faces can set its gap. The melt's height is fixed by an assumed volume for each oxide, which the added thickness mostly repeats.", "note": "This is one small glass. Its step scatters from glass to glass by 0.6 to 1.2 V, depending on the layer, so only the mean of many is a prediction. A state's shares are as the DFT code divides it among the atoms, and another division would give other shares.", "zero_of_the_shifts": "The blank only adds HfO₂ to HfO₂, which should shift nothing, yet its vacuum step lies 0.21 ± 0.05 V from that of the stack with no layer, for an unknown cause. So the zero of these shifts is unsure by about that much, and those from the blank were mostly more negative than the measured ones.", "threshold_shift_of_all_cells_V": {"mean": -0.321, "standard_error": 0.074, "cells": 128, "mean_from_the_stack_with_no_layer": -0.108}, "r2SCAN": {"vacuum_step_hafnia_less_silica_eV": -1.055, "slab_gap_eV": 4.169, "highest_filled_state_shares": {"O": 0.94, "Si": 0.01, "Hf": 0.02, "Ac": 0.03}, "lowest_empty_state_shares": {"O": 0.4, "Si": 0.0, "Hf": 0.58, "Ac": 0.02}, "threshold_shift_V": -0.392, "largest_force_left_eV_per_angstrom": 0.114, "dopants": {"Ac": {"effective_coordination_number": 4.52, "oxygen_bond_angstrom": 2.466, "share_of_its_oxygens_on_Si": 0.27, "share_of_its_oxygens_on_Hf": 0.73}}, "Si_O_Si_bridges": 45, "oxygens_on_one_Si": 6, "O_O_bonds": 0}, "structure_from_the_learned_potentials": {"cell_angstrom": [10.5, 10.5, 28.0], "elements": "O Si O O O O Si O O O Si O O Si O O Si Si Si O O Si O O O Si Si O Si O O O Si O O Si Si O O Si O Si O Si O O O O Si Si O O Si O O Si O O Si O O O O O O O Si O O O Si O O O Hf O O O O O Hf O O Hf O O Hf O O O Hf O O O Hf O O O Hf O Hf O O O O O O O O O O O Hf O O Hf Hf Hf O O Hf O O Hf Hf Hf Hf Hf Hf Hf O O O Hf Hf Hf O O O O O O Hf O Ac O O Ac O Ac O O Ac O", "tags": "0100100010110011011101001011001101001001100010000001001000010111011011111122122211121122122121122121112221121222221121222221212221111111211112121111111111", "positions_angstrom": [[7.891, 5.193, 6.389], [9.271, 1.866, 10.491], [6.822, 0.282, 8.118], [1.609, 0.13, 8.069], [1.982, 1.442, 10.273], [0.536, 1.276, 5.947], [8.693, 3.921, 7.053], [8.406, 7.182, 8.09], [1.422, 1.1, 13.413], [0.491, 7.145, 7.982], [8.855, 4.806, 10.08], [7.775, 1.767, 9.932], [2.058, 3.404, 5.439], [9.74, 7.282, 9.029], [9.885, 6.058, 10.13], [6.724, 8.37, 9.858], [4.563, 2.6, 8.327], [4.061, 9.36, 10.947], [2.338, 5.34, 11.683], [7.411, 5.445, 10.337], [5.439, 8.671, 7.822], [9.366, 9.434, 11.428], [3.94, 5.146, 5.3], [1.858, 6.798, 5.709], [2.516, 5.964, 10.166], [4.308, 0.776, 5.999], [6.504, 6.813, 10.443], [2.911, 9.988, 11.909], [6.03, 9.64, 8.972], [7.02, 7.79, 5.916], [5.111, 8.874, 12.07], [3.643, 1.968, 12.288], [7.302, 1.797, 8.385], [9.574, 8.666, 9.938], [4.41, 7.724, 5.554], [0.564, 7.515, 6.386], [6.618, 8.547, 12.585], [9.622, 7.086, 5.758], [4.414, 2.258, 5.25], [2.933, 2.57, 10.949], [9.645, 0.58, 11.376], [1.221, 1.483, 8.871], [6.127, 2.892, 8.425], [3.434, 6.524, 6.036], [3.674, 5.301, 12.57], [3.928, 3.719, 7.373], [5.436, 10.142, 5.641], [4.317, 1.161, 7.59], [8.194, 6.815, 6.51], [3.628, 3.622, 5.784], [8.135, 2.38, 7.101], [10.307, 8.7, 12.458], [0.884, 2.815, 6.368], [3.536, 6.479, 7.646], [10.155, 1.695, 9.161], [1.424, 10.497, 6.447], [8.848, 4.271, 8.613], [2.868, 0.084, 5.711], [5.616, 8.594, 6.205], [9.307, 3.5, 11.044], [0.703, 9.109, 6.128], [6.812, 7.016, 12.049], [1.935, 3.767, 11.353], [4.966, 10.35, 9.981], [10.112, 3.799, 6.28], [4.024, 2.871, 9.818], [3.633, 6.757, 9.289], [1.507, 2.741, 7.884], [5.109, 6.309, 9.815], [7.821, 9.472, 12.029], [2.93, 0.693, 13.028], [3.46, 8.29, 9.885], [3.702, 0.34, 14.407], [5.31, 5.812, 15.126], [10.227, 0.723, 21.221], [8.48, 10.107, 20.934], [10.066, 0.834, 19.062], [6.728, 9.785, 22.745], [8.478, 7.383, 20.742], [8.475, 2.133, 20.734], [10.309, 5.4, 16.982], [6.514, 8.626, 14.19], [1.667, 6.139, 16.981], [4.976, 8.637, 22.323], [8.336, 6.037, 17.105], [9.105, 1.525, 16.711], [1.476, 8.639, 22.326], [1.476, 4.86, 20.936], [5.892, 7.165, 17.05], [4.976, 10.108, 20.931], [8.476, 3.384, 22.32], [7.066, 3.171, 17.7], [8.477, 4.858, 20.934], [3.734, 8.378, 18.604], [8.236, 7.46, 18.608], [3.228, 2.092, 22.69], [3.231, 7.343, 22.699], [6.81, 5.948, 19.193], [6.727, 5.972, 21.225], [4.961, 4.624, 17.857], [0.237, 1.679, 14.877], [0.628, 3.725, 15.122], [4.974, 4.86, 20.935], [6.723, 7.344, 22.693], [6.726, 2.092, 22.688], [10.277, 6.621, 18.811], [10.094, 6.298, 15.138], [4.973, 7.384, 20.739], [3.847, 0.957, 18.539], [4.974, 2.133, 20.734], [10.223, 2.091, 22.693], [1.476, 10.108, 20.933], [3.226, 0.723, 21.219], [1.473, 7.386, 20.744], [1.355, 8.983, 17.399], [8.822, 2.379, 18.556], [8.478, 8.636, 22.325], [5.09, 7.877, 15.359], [3.225, 9.785, 22.746], [1.473, 2.136, 20.736], [4.975, 3.384, 22.32], [10.228, 9.783, 22.749], [10.224, 7.341, 22.702], [1.774, 7.411, 18.548], [10.226, 5.974, 21.228], [10.352, 10.282, 17.311], [1.475, 3.386, 22.322], [6.728, 0.721, 21.218], [3.225, 5.974, 21.227], [6.596, 5.099, 16.593], [8.945, 8.972, 17.598], [3.125, 5.985, 19.19], [6.51, 0.979, 18.987], [4.959, 6.643, 18.754], [5.204, 9.796, 18.597], [5.23, 2.623, 18.46], [6.726, 4.532, 22.748], [6.6, 8.579, 19.106], [7.473, 4.055, 15.126], [10.006, 3.813, 18.144], [4.95, 9.747, 16.576], [10.226, 4.532, 22.75], [3.481, 0.742, 16.398], [3.224, 4.532, 22.75], [9.499, 4.665, 13.555], [1.566, 1.192, 16.461], [1.184, 5.861, 12.73], [0.838, 8.213, 14.419], [9.08, 2.229, 13.893], [3.034, 5.083, 14.766], [3.222, 7.557, 14.874], [4.767, 2.244, 16.464], [7.247, 1.747, 15.256], [10.221, 10.195, 15.263]]}, "structure_after_r2SCAN": {"cell_angstrom": [10.5, 10.5, 28.0], "elements": "O Si O O O O Si O O O Si O O Si O O Si Si Si O O Si O O O Si Si O Si O O O Si O O Si Si O O Si O Si O Si O O O O Si Si O O Si O O Si O O Si O O O O O O O Si O O O Si O O O Hf O O O O O Hf O O Hf O O Hf O O O Hf O O O Hf O O O Hf O Hf O O O O O O O O O O O Hf O O Hf Hf Hf O O Hf O O Hf Hf Hf Hf Hf Hf Hf O O O Hf Hf Hf O O O O O O Hf O Ac O O Ac O Ac O O Ac O", "tags": "0100100010110011011101001011001101001001100010000001001000010111011011111122122211121122122121122121112221121222221121222221212221111111211112121111111111", "positions_angstrom": [[7.891, 5.193, 6.389], [9.293, 1.874, 10.482], [6.822, 0.282, 8.118], [1.609, 0.13, 8.069], [2.001, 1.429, 10.263], [0.536, 1.276, 5.947], [8.693, 3.921, 7.053], [8.406, 7.182, 8.09], [1.618, 1.33, 13.393], [0.491, 7.145, 7.982], [8.861, 4.809, 10.075], [7.793, 1.766, 9.926], [2.058, 3.404, 5.439], [9.74, 7.282, 9.029], [9.888, 6.064, 10.129], [6.73, 8.374, 9.832], [4.563, 2.6, 8.327], [4.071, 9.356, 10.973], [2.481, 5.288, 11.664], [7.421, 5.446, 10.33], [5.439, 8.671, 7.822], [9.415, 9.454, 11.368], [3.94, 5.146, 5.3], [1.858, 6.798, 5.709], [2.569, 5.88, 10.128], [4.308, 0.776, 5.999], [6.515, 6.815, 10.415], [2.916, 9.957, 11.961], [6.03, 9.64, 8.972], [7.02, 7.79, 5.916], [5.168, 8.954, 12.089], [3.825, 1.875, 12.2], [7.302, 1.797, 8.385], [9.602, 8.692, 9.875], [4.41, 7.724, 5.554], [0.564, 7.515, 6.386], [6.695, 8.605, 12.507], [9.622, 7.086, 5.758], [4.414, 2.258, 5.25], [2.986, 2.519, 10.957], [9.714, 0.596, 11.352], [1.221, 1.483, 8.871], [6.127, 2.892, 8.425], [3.434, 6.524, 6.036], [3.865, 5.248, 12.461], [3.928, 3.719, 7.373], [5.436, 10.142, 5.641], [4.317, 1.161, 7.59], [8.194, 6.815, 6.51], [3.628, 3.622, 5.784], [8.135, 2.38, 7.101], [10.304, 8.677, 12.4], [0.884, 2.815, 6.368], [3.536, 6.479, 7.646], [10.155, 1.706, 9.137], [1.424, 10.497, 6.447], [8.848, 4.271, 8.613], [2.868, 0.084, 5.711], [5.616, 8.594, 6.205], [9.323, 3.502, 11.021], [0.703, 9.109, 6.128], [6.82, 7.061, 12.006], [2.015, 3.718, 11.405], [4.941, 10.336, 9.962], [10.112, 3.799, 6.28], [4.028, 2.881, 9.804], [3.654, 6.734, 9.285], [1.507, 2.741, 7.884], [5.148, 6.294, 9.751], [7.846, 9.539, 11.875], [3.052, 0.703, 13.05], [3.474, 8.244, 9.95], [3.786, 0.285, 14.426], [5.644, 5.811, 15.044], [10.624, 0.676, 21.102], [8.876, 10.06, 20.815], [10.433, 0.784, 18.965], [7.124, 9.738, 22.626], [8.875, 7.336, 20.622], [8.872, 2.087, 20.615], [10.69, 5.24, 16.79], [6.749, 8.707, 14.11], [2.006, 6.117, 16.82], [5.373, 8.59, 22.204], [8.71, 5.877, 17.002], [9.399, 1.41, 16.62], [1.873, 8.592, 22.207], [1.872, 4.814, 20.817], [6.308, 7.091, 16.966], [5.373, 10.061, 20.812], [8.873, 3.338, 22.201], [7.364, 3.072, 17.537], [8.874, 4.811, 20.815], [4.162, 8.282, 18.473], [8.666, 7.326, 18.478], [3.624, 2.045, 22.571], [3.628, 7.296, 22.58], [7.19, 5.861, 19.082], [7.123, 5.925, 21.106], [5.287, 4.545, 17.732], [0.443, 1.696, 14.941], [0.7, 3.774, 15.332], [5.371, 4.813, 20.816], [7.12, 7.297, 22.574], [7.122, 2.046, 22.569], [10.681, 6.544, 18.753], [10.347, 6.297, 15.053], [5.37, 7.338, 20.62], [4.174, 0.833, 18.562], [5.371, 2.087, 20.615], [10.62, 2.044, 22.574], [1.873, 10.062, 20.814], [3.623, 0.676, 21.1], [1.87, 7.34, 20.625], [1.891, 9.072, 17.38], [9.128, 2.284, 18.453], [8.875, 8.59, 22.206], [5.419, 7.863, 15.327], [3.622, 9.738, 22.627], [1.87, 2.089, 20.617], [5.372, 3.338, 22.201], [10.625, 9.736, 22.63], [10.621, 7.294, 22.583], [2.14, 7.342, 18.412], [10.623, 5.928, 21.109], [10.757, 10.22, 17.248], [1.872, 3.34, 22.203], [7.125, 0.674, 21.099], [3.622, 5.928, 21.108], [6.948, 5.021, 16.504], [9.43, 8.822, 17.494], [3.482, 5.93, 19.068], [6.893, 0.932, 18.872], [5.34, 6.562, 18.641], [5.623, 9.709, 18.521], [5.542, 2.551, 18.345], [7.122, 4.486, 22.629], [7.047, 8.514, 18.973], [7.651, 3.98, 14.976], [10.253, 3.751, 18.106], [5.321, 9.705, 16.506], [10.622, 4.485, 22.631], [3.662, 0.581, 16.467], [3.621, 4.486, 22.631], [9.658, 4.654, 13.52], [1.833, 1.27, 16.506], [1.377, 5.872, 12.711], [1.125, 8.144, 14.222], [9.334, 2.188, 13.882], [3.393, 5.087, 14.75], [3.568, 7.538, 14.841], [4.978, 2.094, 16.431], [7.447, 1.633, 15.193], [10.665, 10.169, 15.211]]}, "run_times": ["melt and quench of 2 cells with the learned potential PET-MAD, 64 runs (154 atoms): 1,925 to 4,629 s each on 4 vCPUs (AMD EPYC, Intel Xeon).", "r²SCAN relaxation, 128 runs (154 atoms): 229 to 1,231 s each on 16 vCPUs (AMD EPYC, Intel Xeon).", "HSE06 single point, 4 runs (154 atoms): 626 to 1,275 s each on 16 vCPUs (AMD EPYC)."]}